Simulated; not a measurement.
{"material": "amorphous SiO₂/largely crystalline HfO₂ with an oxide layer of Y, at 10.9×10¹⁴ cations/cm²", "family": "thinner and thicker dipole layers between amorphous silica and largely crystalline hafnia", "design": {"dopant": "Y", "codopant": null, "share": 50, "cations": 12}, "added_cations_1e14_per_cm2": {"Y": 10.88}, "method": "Learned potentials made this structure. NEP89 quenched the two films, and PET-MAD relaxed them, and then, with every mass set to 25 u, melted the middle of the stack at 5000 K, held it at 3200 K for 4.5 ps, cooled it to 1400 K in 9 ps and then to 100 K, and relaxed it. r²SCAN at 500 eV (PAW, Γ point, dipole correction) then relaxed it for up to 12 steps, towards 0.12 eV/Å. Atoms tagged 0 stayed where the potentials put them, and those tagged 2 moved as one body. The undoped stacks' and crystalline oxides' values were calculated beforehand in the DFT code, with the same PAW files. A threshold shift is the vacuum step of a blank, which is the same stack with a layer of HfO₂, less this stack's. The blank's layer has as many cations as this one. What HSE06 adds to the blank is taken from a blank with eight. No cell was tested for whether bonds still join the silica to the hafnia.", "check_against_measurements": "At this dose the method failed its check. With La, Al and Y, mean shifts from the blank were 0.37 V off, where predicting no shift gives 0.29, though the three came out in the measured order. From the stack with no layer, which wasn't the check's zero, they were 0.20 V off. The measured values were interpolated or scaled from other doses, and the other elements and quantities are unchecked at this one. Measured with Y alone, in other stacks: −0.14 V for 0.1 nm of its oxide, and −0.22 V for 0.7 nm (Zheng et al., IEEE Transactions on Electron Devices, 2022).", "limits": "There is no silicon channel, gate metal or fixed charge, and the layer was put at the interface by hand. The potentials have no explicit long-range electrostatics. PET-MAD's energies favour large dipoles more than r²SCAN's do, so it probably exaggerates differences between layers. The slab's free faces can set its gap. The melt's height is fixed by an assumed volume for each oxide, which the added thickness mostly repeats.", "note": "This is one small glass. Its step scatters from glass to glass by 0.6 to 1.2 V, depending on the layer, so only the mean of many is a prediction. A state's shares are as the DFT code divides it among the atoms, and another division would give other shares.", "zero_of_the_shifts": "The blank only adds HfO₂ to HfO₂, which should shift nothing, yet its vacuum step lies 0.41 ± 0.05 V from that of the stack with no layer, for an unknown cause. So the zero of these shifts is unsure by about that much, and those from the blank were mostly more negative than the measured ones.", "threshold_shift_of_all_cells_V": {"mean": -0.667, "standard_error": 0.079, "cells": 128, "mean_from_the_stack_with_no_layer": -0.257}, "r2SCAN": {"vacuum_step_hafnia_less_silica_eV": -1.289, "slab_gap_eV": 3.986, "highest_filled_state_shares": {"Si": 0.0, "O": 0.94, "Hf": 0.02, "Y": 0.04}, "lowest_empty_state_shares": {"Si": 0.0, "O": 0.39, "Hf": 0.61, "Y": 0.0}, "threshold_shift_V": -0.435, "largest_force_left_eV_per_angstrom": 0.096, "dopants": {"Y": {"effective_coordination_number": 5.48, "oxygen_bond_angstrom": 2.27, "share_of_its_oxygens_on_Si": 0.49, "share_of_its_oxygens_on_Hf": 0.47}}, "Si_O_Si_bridges": 39, "oxygens_on_one_Si": 18, "O_O_bonds": 0}, "structure_from_the_learned_potentials": {"cell_angstrom": [10.5, 10.5, 30.0], "elements": "Si Si O O Si O O Si O Si Si Si O O O O Si Si O O O O Si O O O O O Si O Si O O O O O Si O Si O Si O O O O O O O O O Si O Si Si Si Si O Si O O O O O Si Si O O O O O O Si O O O O O O Hf O O O O O Hf O O Hf O Hf O O Hf O O O Hf Hf O Hf Hf O O Hf O O O O Hf Hf O Hf Hf Hf O O O O Hf O O O O O O O Hf O Hf Hf O O Hf O O O O Hf Hf Hf O Hf O O Y O O O Y Y O Y Y O O Y O O O O O O O O Y Y Y O O Y O Y O Y", "tags": "100111101110010111010010101001011010100111000111111010001110000100111010112212212112222221111121121222211212222121211112221111112122212121211122111111111111111111111111111111", "positions_angstrom": [[5.946, 8.166, 15.313], [10.06, 7.42, 6.204], [2.42, 7.739, 7.342], [3.656, 8.185, 9.726], [9.858, 2.938, 13.214], [0.754, 3.559, 9.361], [7.048, 5.924, 10.214], [6.4, 3.985, 6.75], [3.65, 9.914, 11.852], [3.076, 1.016, 11.743], [7.938, 4.354, 14.728], [7.18, 6.887, 5.898], [9.618, 8.591, 7.256], [2.146, 0.974, 10.419], [2.889, 2.609, 8.266], [0.63, 9.437, 9.743], [0.023, 4.232, 10.617], [7.457, 4.487, 9.608], [6.654, 5.325, 5.808], [1.152, 7.852, 12.445], [2.307, 5.9, 5.547], [6.117, 7.909, 5.167], [5.016, 3.505, 11.035], [0.992, 3.598, 6.741], [7.598, 0.962, 10.751], [8.722, 7.001, 5.338], [8.644, 9.574, 12.284], [6.251, 1.048, 8.314], [8.091, 9.01, 7.621], [5.211, 4.482, 12.305], [3.432, 8.661, 8.193], [2.826, 6.063, 13.025], [0.579, 5.766, 11.085], [0.709, 1.144, 8.188], [6.461, 3.352, 10.275], [4.889, 4.062, 7.32], [8.495, 8.487, 13.571], [2.571, 5.163, 8.021], [4.986, 8.916, 5.792], [8.755, 7.178, 12.627], [1.543, 0.116, 9.167], [9.302, 9.032, 14.841], [0.806, 8.001, 5.3], [0.138, 6.085, 6.965], [6.625, 2.439, 6.169], [7.629, 2.999, 15.577], [6.859, 0.749, 13.336], [4.724, 7.138, 14.923], [0.308, 3.41, 11.979], [8.976, 4.269, 10.176], [4.541, 8.892, 10.892], [2.778, 10.134, 8.185], [1.244, 6.199, 12.632], [1.266, 2.675, 8.075], [3.678, 4.028, 8.387], [6.469, 0.862, 6.69], [4.091, 4.254, 9.921], [8.032, 0.639, 12.291], [9.338, 1.49, 12.682], [7.447, 4.266, 7.95], [7.717, 10.283, 6.633], [4.834, 8.659, 7.398], [3.55, 8.438, 5.106], [6.829, 0.176, 9.587], [1.484, 5.181, 6.795], [7.299, 7.582, 7.383], [2.304, 1.19, 13.12], [7.93, 9.522, 9.134], [8.81, 5.273, 15.748], [5.354, 0.035, 5.765], [5.024, 7.809, 11.961], [2.321, 7.546, 5.728], [7.623, 0.495, 16.974], [0.329, 4.046, 17.357], [3.494, 4.193, 24.843], [5.94, 7.687, 24.891], [5.028, 1.145, 17.345], [6.259, 5.936, 23.079], [7.376, 0.688, 23.359], [2.636, 2.622, 18.963], [3.539, 5.932, 22.883], [10.216, 9.257, 19.284], [2.246, 7.792, 21.077], [8.793, 9.435, 22.882], [7.377, 4.187, 23.365], [8.747, 7.688, 24.84], [3.493, 0.688, 24.834], [2.128, 7.685, 23.361], [5.935, 0.683, 24.884], [8.632, 5.732, 20.74], [2.635, 0.701, 21.08], [7.017, 6.05, 19.455], [8.815, 9.559, 20.795], [5.002, 9.676, 19.363], [8.741, 0.69, 24.835], [4.875, 7.786, 21.266], [1.059, 7.637, 18.97], [10.041, 5.935, 24.468], [10.216, 0.59, 20.936], [2.128, 4.187, 23.365], [4.793, 9.433, 24.462], [6.258, 2.438, 23.077], [1.013, 9.436, 23.081], [6.403, 3.746, 19.439], [5.35, 4.079, 17.726], [5.938, 4.182, 24.894], [5.347, 1.983, 19.916], [8.787, 2.441, 22.883], [4.79, 5.934, 24.47], [2.125, 0.687, 23.363], [3.538, 2.443, 22.884], [6.13, 7.861, 19.727], [7.38, 7.685, 23.364], [9.027, 2.33, 20.787], [1.009, 5.935, 23.074], [7.622, 0.602, 21.245], [4.786, 4.41, 20.554], [7.808, 7.73, 21.231], [6.425, 0.595, 18.695], [8.745, 4.193, 24.84], [3.541, 9.433, 22.878], [1.008, 2.436, 23.073], [10.36, 2.297, 19.206], [2.239, 6.015, 19.081], [7.476, 3.998, 21.223], [10.144, 6.51, 19.786], [0.825, 0.548, 19.13], [7.584, 9.324, 19.104], [10.04, 9.435, 24.47], [3.657, 6.087, 20.561], [0.69, 7.683, 24.89], [0.684, 0.687, 24.892], [4.79, 2.436, 24.469], [2.365, 4.238, 21.23], [0.688, 4.183, 24.891], [2.816, 4.59, 16.044], [3.497, 7.686, 24.833], [3.505, 9.361, 20.727], [10.039, 2.436, 24.467], [3.667, 3.006, 16.934], [2.316, 9.478, 18.892], [3.613, 2.64, 20.711], [6.264, 9.434, 23.071], [8.787, 5.938, 22.882], [10.091, 8.091, 10.959], [7.757, 2.063, 19.164], [10.475, 2.662, 14.679], [4.632, 6.886, 18.927], [0.619, 5.544, 15.952], [4.257, 4.857, 14.343], [0.347, 7.502, 17.162], [1.19, 0.748, 14.918], [3.22, 8.286, 13.556], [4.308, 2.082, 11.474], [5.241, 9.614, 15.478], [6.21, 1.281, 15.32], [9.926, 4.141, 20.969], [4.669, 2.857, 15.197], [8.575, 3.982, 13.282], [0.001, 0.459, 17.263], [6.868, 7.805, 16.623], [6.562, 5.225, 14.555], [6.928, 8.189, 13.984], [2.537, 1.344, 16.472], [3.552, 9.983, 16.938], [9.202, 2.645, 17.207], [9.038, 9.235, 17.049], [2.36, 9.361, 15.202], [8.107, 4.282, 18.311], [0.946, 4.258, 19.401], [0.422, 5.569, 13.82], [6.933, 5.594, 17.071], [5.617, 9.834, 10.198], [6.628, 6.296, 12.288]]}, "structure_after_r2SCAN": {"cell_angstrom": [10.5, 10.5, 30.0], "elements": "Si Si O O Si O O Si O Si Si Si O O O O Si Si O O O O Si O O O O O Si O Si O O O O O Si O Si O Si O O O O O O O O O Si O Si Si Si Si O Si O O O O O Si Si O O O O O O Si O O O O O O Hf O O O O O Hf O O Hf O Hf O O Hf O O O Hf Hf O Hf Hf O O Hf O O O O Hf Hf O Hf Hf Hf O O O O Hf O O O O O O O Hf O Hf Hf O O Hf O O O O Hf Hf Hf O Hf O O Y O O O Y Y O Y Y O O Y O O O O O O O O Y Y Y O O Y O Y O Y", "tags": "100111101110010111010010101001011010100111000111111010001110000100111010112212212112222221111121121222211212222121211112221111112122212121211122111111111111111111111111111111", "positions_angstrom": [[5.777, 8.114, 15.123], [10.06, 7.42, 6.204], [2.42, 7.739, 7.342], [3.678, 8.187, 9.712], [9.804, 2.838, 13.129], [0.735, 3.558, 9.333], [7.048, 5.862, 10.193], [6.4, 3.985, 6.75], [3.613, 9.899, 11.816], [2.982, 0.973, 11.732], [7.795, 4.209, 14.539], [7.18, 6.887, 5.898], [9.618, 8.591, 7.256], [2.079, 0.95, 10.397], [2.889, 2.609, 8.266], [0.608, 9.386, 9.669], [-0.044, 4.166, 10.582], [7.415, 4.414, 9.604], [6.654, 5.325, 5.808], [1.026, 7.821, 12.308], [2.307, 5.9, 5.547], [6.117, 7.909, 5.167], [4.948, 3.452, 11.002], [0.992, 3.598, 6.741], [7.668, 1.023, 10.652], [8.722, 7.001, 5.338], [8.541, 9.51, 12.088], [6.251, 1.048, 8.314], [8.091, 9.01, 7.621], [5.16, 4.445, 12.241], [3.432, 8.661, 8.193], [2.692, 6.023, 12.894], [0.469, 5.716, 10.981], [0.709, 1.144, 8.188], [6.375, 3.288, 10.216], [4.889, 4.062, 7.32], [8.415, 8.48, 13.414], [2.571, 5.163, 8.021], [4.986, 8.916, 5.792], [8.68, 7.143, 12.528], [1.516, 0.091, 9.142], [9.252, 9.124, 14.62], [0.806, 8.001, 5.3], [0.138, 6.085, 6.965], [6.625, 2.439, 6.169], [7.387, 2.897, 15.4], [6.839, 0.712, 13.188], [4.627, 7.032, 14.712], [0.282, 3.343, 11.936], [8.912, 4.107, 10.164], [4.546, 8.909, 10.878], [2.778, 10.134, 8.185], [1.117, 6.174, 12.511], [1.266, 2.675, 8.075], [3.678, 4.028, 8.387], [6.469, 0.862, 6.69], [4.04, 4.256, 9.922], [8.035, 0.598, 12.179], [9.399, 1.332, 12.626], [7.447, 4.266, 7.95], [7.717, 10.283, 6.633], [4.834, 8.659, 7.398], [3.55, 8.438, 5.106], [6.839, 0.185, 9.573], [1.484, 5.181, 6.795], [7.299, 7.582, 7.383], [2.145, 1.062, 13.074], [7.918, 9.498, 9.134], [8.697, 5.059, 15.588], [5.354, 0.035, 5.765], [4.991, 7.797, 11.922], [2.321, 7.546, 5.728], [7.294, 0.37, 16.712], [0.156, 3.9, 17.099], [2.998, 4.085, 24.466], [5.443, 7.58, 24.514], [4.735, 1.104, 17.082], [5.763, 5.828, 22.702], [6.88, 0.58, 22.982], [2.326, 2.585, 18.615], [3.042, 5.825, 22.506], [9.84, 9.174, 19.006], [1.81, 7.689, 20.729], [8.297, 9.327, 22.505], [6.881, 4.079, 22.988], [8.251, 7.58, 24.463], [2.997, 0.581, 24.457], [1.632, 7.577, 22.984], [5.438, 0.575, 24.507], [8.189, 5.599, 20.288], [2.131, 0.594, 20.657], [6.445, 5.958, 19.084], [8.377, 9.444, 20.455], [4.613, 9.658, 19.05], [8.245, 0.582, 24.458], [4.463, 7.686, 20.942], [0.676, 7.55, 18.671], [9.545, 5.828, 24.091], [9.74, 0.5, 20.662], [1.632, 4.079, 22.988], [4.296, 9.326, 24.086], [5.762, 2.33, 22.7], [0.517, 9.328, 22.704], [5.991, 3.703, 19.099], [5.182, 4.04, 17.299], [5.442, 4.075, 24.518], [4.982, 1.942, 19.619], [8.29, 2.333, 22.506], [4.294, 5.826, 24.094], [1.628, 0.58, 22.986], [3.041, 2.336, 22.507], [5.695, 7.802, 19.365], [6.883, 7.577, 22.987], [8.594, 2.279, 20.441], [0.513, 5.827, 22.697], [7.134, 0.49, 20.81], [4.34, 4.354, 20.136], [7.335, 7.613, 20.847], [6.119, 0.541, 18.439], [8.249, 4.085, 24.464], [3.045, 9.325, 22.501], [0.511, 2.328, 22.696], [10.035, 2.208, 18.969], [1.816, 5.905, 18.712], [7.012, 3.905, 20.885], [9.776, 6.463, 19.556], [0.47, 0.449, 18.965], [7.2, 9.222, 18.771], [9.544, 9.327, 24.093], [3.214, 6.023, 20.208], [0.193, 7.576, 24.514], [0.188, 0.58, 24.515], [4.294, 2.328, 24.092], [1.947, 4.143, 20.883], [0.192, 4.076, 24.514], [2.603, 4.518, 15.789], [3.001, 7.579, 24.456], [3.1, 9.24, 20.369], [9.543, 2.328, 24.09], [3.354, 2.864, 16.63], [1.926, 9.368, 18.58], [3.226, 2.573, 20.356], [5.768, 9.326, 22.694], [8.291, 5.83, 22.505], [9.985, 8.04, 10.8], [7.39, 2.081, 18.756], [10.317, 2.575, 14.628], [4.054, 7.017, 18.598], [0.495, 5.459, 15.78], [4.118, 4.798, 14.2], [-0.076, 7.403, 16.891], [0.837, 0.49, 14.735], [3.095, 8.239, 13.446], [4.208, 2.056, 11.473], [4.975, 9.516, 15.216], [5.95, 1.206, 15.083], [9.491, 4.052, 20.733], [4.392, 2.738, 14.909], [8.46, 3.805, 13.117], [-0.304, 0.409, 17.019], [6.648, 7.73, 16.455], [6.489, 5.171, 14.378], [6.867, 8.188, 13.886], [2.252, 1.202, 16.207], [3.292, 9.888, 16.753], [9.05, 2.55, 16.913], [8.742, 9.185, 16.827], [2.104, 9.168, 15.081], [8.025, 4.387, 18.34], [0.509, 4.207, 19.16], [0.26, 5.534, 13.664], [6.846, 5.519, 16.82], [5.64, 9.87, 10.234], [6.549, 6.266, 12.236]]}, "run_times": ["melt and quench of 2 cells with the learned potential PET-MAD, 64 runs (174 atoms): 2,222 to 5,512 s each on 4 vCPUs (AMD EPYC, Intel Xeon).", "r²SCAN relaxation, 128 runs (174 atoms): 111 to 937 s each on 16 vCPUs (AMD EPYC, Intel Xeon).", "HSE06 single point, 4 runs (174 atoms): 446 to 554 s each on 16 vCPUs (AMD EPYC)."]}